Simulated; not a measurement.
{"formula": "ErPt4In", "space_group": "F-43m", "property": "electron–phonon coupling and superconductivity", "method": {"name": "An attempt at harmonic phonons and their coupling to the electrons by linear response in r²SCAN, without spin–orbit coupling", "program": "our DFT code", "known_error": "In our tests, several metals that have been made had an imaginary phonon in PBEsol, and of the 48 that didn't, three had one in r²SCAN."}, "notes": ["The remaining notes are on the crystal's structure and ground state.", "Er is calculated as trivalent, with its 4f electrons held in the core, so their moment and levels are left out. Its PAW file is pslibrary's, regenerated with an added f projector that was set by agreement with VASP.", "The ground state's values with spin–orbit coupling are our DFT code's without it, plus the changes that VASP finds in r²SCAN, since our DFT code can't add it with our PAW files that hold 4f electrons in the core."], "values": {"electron_phonon_coupling_lambda": null, "superconducting_temperature_without_4f_moments_K": null}, "structure": {"cell": {"a": 7.562}, "sites": [["Er", "4a", 0, 0, 0], ["Pt", "16e", 0.6247, 0.6247, 0.6247], ["In", "4c", 0.25, 0.25, 0.25]], "relaxed_in": "r²SCAN", "starting_structure": "a calculated one from the Materials Project"}, "ground_state": {"method": "r²SCAN", "program": "our DFT code", "energy_above_hull_meV_per_atom": 102, "magnetic_order_without_4f_moments": "none"}, "notes_on_the_results": {"notes": ["No value is given. In r²SCAN it has an imaginary harmonic phonon, of 6.3i meV at Γ. The crystal may distort, or be held by its atoms' own motion, or the functional may be wrong. Over the three modes of that frequency, Pt has 100% of the atoms' mean square displacement. Of the mean square motion between Pt and its nearest neighbours (Pt), nearly all is across the bonds. Spin–orbit coupling is left out, which may matter with Pt."]}, "run_times": {"this_property": ["Our DFT code, r²SCAN single point, 2 runs (6 atoms): 9 s (9×9×9 k-mesh) and 10 s (5×5×5 k-mesh) on 4 vCPUs (Intel Xeon).", "Our DFT code, r²SCAN relaxation (6 atoms, 7×7×7 k-mesh, 3 steps): 10 s on 4 vCPUs (Intel Xeon).", "Our DFT code, r²SCAN DFPT electron–phonon coupling with its ground state, Boltzmann resistivity and Eliashberg equations, stopped early after an imaginary phonon (6 atoms, 432 k-points, 16-point q-mesh): 2.9 min on 16 vCPUs (Intel Xeon).", "Together these used 48 vCPU-minutes."]}}